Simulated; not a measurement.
{"formula": "EuPt4Ag", "space_group": "F-43m", "property": "relaxed structure and formation energy", "method": {"name": "r²SCAN", "program": "our DFT code", "known_error": "On alloys and other crystals with few anions or none in our tests, it missed measured formation enthalpies by 0.05 eV per atom and volumes by 1.5% on average. Its competing phases and elements may have used any of our builds. Put on one zero, their energies agreed within 0.13 meV per atom in nine of ten, but about one magnetic run in fifty ended in another state."}, "notes": ["A learned potential took the relaxation's first steps, and DFT finished it. No distortion of lower symmetry was looked for, except any that an order of spins or orbitals brings, so the crystal may be unstable against one.", "The values with spin–orbit coupling rest on a further run, with no atom moved and the spins started along c. All the others leave it out. In our tests on six compounds, our DFT code and VASP differed by 0.01 eV per atom on average in the coupling's effect on the formation energy.", "The hull is built from a list of measured and predicted phases of these elements, in the same method. Most of those were relaxed by a learned potential and then loosely by DFT, which in a few left the potential's cell as it was.", "In our tests the cohesive energies of 22 transition metals missed by 0.4 eV per atom on average, and a compound carries its elements' errors in proportion.", "The states at the Fermi level are averaged over about 0.1 eV.", "Our list of phases has no other structure of this formula, so none was compared.", "r²SCAN puts Eu's filled 4f levels too high, which narrows the gap of a compound of divalent Eu or closes it, and its volume can be 5% too small. It also binds trivalent Eu too weakly, by about 0.6 eV for each Eu atom beyond its usual error, in our test against measurement.", "r²SCAN can choose the wrong magnetic order in a metal."], "caution": "Some of these results are doubtful; see the notes after them.", "structure": {"cell": {"a": 7.585}, "sites": [["Eu", "4a", 0, 0, 0], ["Pt", "16e", 0.6247, 0.6247, 0.6247], ["Ag", "4c", 0.25, 0.25, 0.25]], "relaxed_in": "r²SCAN", "before_relaxation": {"source": "a calculated one from the Alexandria database", "space_group": "F-43m", "cell": {"a": 7.643}, "sites": [["Eu", "4a", 0, 0, 0], ["Pt", "16e", 0.6247, 0.6247, 0.6247], ["Ag", "4c", 0.25, 0.25, 0.25]]}}, "values": {"formation_energy_eV_per_atom": -0.641, "energy_above_hull_meV_per_atom": 0, "cohesive_energy_eV_per_atom": 5.27, "band_gap_eV": 0.0, "states_at_fermi_level_per_eV_per_atom": 0.94, "unenhanced_sommerfeld_coefficient_mJ_per_K2_per_mol_of_atoms": 2.21, "density_g_per_cm3": 15.83, "volume_Å3_per_atom": 18.18, "magnetic_order": "ferromagnetic", "kind_of_order_is_decided_in_this_method": false, "net_moment_μB_per_formula_unit": 6.83, "formation_energy_with_spin_orbit_eV_per_atom": -0.626, "band_gap_with_spin_orbit_eV": 0.0, "states_at_fermi_level_with_spin_orbit_per_eV_per_atom": 0.97, "dimensions_of_bonding": 3, "is_polar": false, "nearest_neighbours_Å": {"Pt–Pt": 2.67, "Pt–Ag": 3.14, "Eu–Pt": 3.15}, "neighbours": {"Eu": "12 Pt at 3.15 Å and 4 Ag at 3.28 Å", "Pt": "6 Pt (3 at 2.67 and 3 at 2.69 Å), 3 Ag at 3.14 Å and 3 Eu at 3.15 Å [icosahedron]", "Ag": "12 Pt at 3.14 Å and 4 Eu at 3.28 Å"}, "lowest_mixture_of_other_formulas": [{"formula": "EuPt5", "space_group": "P6/mmm", "share_of_atoms": 0.571, "formation_energy_eV_per_atom": -0.664, "structure_is_by_analogy": true}, {"formula": "Eu3Pt8Ag", "space_group": "R3m", "share_of_atoms": 0.286, "formation_energy_eV_per_atom": -0.864, "structure_is_by_analogy": true}, {"formula": "Ag", "share_of_atoms": 0.143}], "energy_above_that_mixture_meV_per_atom": -14}, "notes_on_the_results": {"notes": ["The formation energy is relative to distorted bcc Eu (antiferromagnetic in r²SCAN), fcc Pt and fcc Ag.", "The relaxed crystal is itself among the listed phases, one from Alexandria.", "The magnetic order is undecided, since the lowest states are too close to rank with confidence."]}, "run_times": {"relaxation_and_ground_state": ["The learned potential PET-OMat, first guess at the structure, which DFT may not use (6 atoms): 7 s on 4 vCPUs (AMD EPYC).", "Our DFT code, r²SCAN single point, 3 runs (spin-polarised): from 10 s (6 atoms, 5×5×5 k-mesh) to 97 s (12 atoms, 256 k-points, light settings) on 4 vCPUs (Intel Xeon), summing to 3.3 min.", "Our DFT code, r²SCAN single point (12 atoms, 512 k-points, spin-polarised): 43 s on 16 vCPUs (Intel Xeon).", "Our DFT code, r²SCAN relaxation (6 atoms, 7×7×7 k-mesh, spin-polarised, 5 steps): 2.7 min on 4 vCPUs (Intel Xeon).", "Our DFT code, r²SCAN single point, 5 runs (6 atoms, spin-polarised): from 38 s (8×8×8 k-mesh, light settings) to 84 s (9×9×9 k-mesh) on 4 vCPUs (Intel Xeon), summing to 4.6 min.", "Our DFT code, r²SCAN single point with band energies (6 atoms, 1,024 k-points, bands at 72 k-points, spin-polarised): 2.4 min on 4 vCPUs (Intel Xeon).", "Our DFT code, r²SCAN single point with density of states (6 atoms, 6×6×6 k-mesh, 12×12×12 k-mesh for the density of states, spin-polarised): 35 s on 4 vCPUs (Intel Xeon).", "Our DFT code, r²SCAN+SOC single point with density of states (6 atoms, 6×6×6 k-mesh, 12×12×12 k-mesh for the density of states): 45 s on 16 vCPUs (Intel Xeon).", "Together these used 78 vCPU-minutes."]}}